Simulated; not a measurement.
{"formula": "Zr2Ni2GaBi", "space_group": "I-42d", "property": "band gap under pressure", "method": {"name": "r²SCAN, from cells of slightly less and more volume with the shape and atoms relaxed, at 0 K", "program": "dft", "known_error": "In our tests of r²SCAN on nine mostly stiff crystals without moments, the gap's dE/d ln V was on average 1.0 eV from the measured one and its dE/dP 7 meV per GPa, though a soft crystal's error per GPa can be many times that."}, "notes": ["The slopes leave out spin–orbit coupling, which can change them.", "The remaining notes are on the crystal's structure and ground state.", "In an intermetallic compound, boride, carbide or silicide of a transition metal, the gap in r²SCAN can be too wide as well as too narrow."], "caution": "Some of these results are doubtful; see the notes after them.", "structure": {"cell": {"a": 6.074, "c": 12.105}, "sites": [["Zr", "8c", 0, 0, 0.2413], ["Ni", "8d", 0.2399, 0.25, 0.125], ["Ga", "4a", 0, 0, 0], ["Bi", "4b", 0, 0, 0.5]], "relaxed_in": "r²SCAN", "starting_structure": "a calculated one from the Open Quantum Materials Database"}, "values": {"gap_slope_with_pressure_meV_per_GPa": 6.1, "gap_slope_with_log_volume_eV": -0.77, "least_direct_gap_slope_with_log_volume_eV": -0.77, "hydrostatic_bulk_modulus_GPa": 127}, "ground_state": {"method": "r²SCAN", "program": "dft", "energy_above_hull_meV_per_atom": 0, "band_gap_eV": 0.63, "band_gap_with_spin_orbit_eV": 0.62, "magnetic_order": "none"}, "notes_on_the_results": {"notes": ["With 2% less and more volume (steps of 0.02 in ln V), and the shape and atoms relaxed, the pressure changes by +2.65 and −2.42 GPa, which is a bulk modulus of 127 GPa. Each 1% of volume changes a by 0.33% and c by 0.34%.", "The r²SCAN gap changes by +15 meV when squeezed and by −15 meV when stretched, so dE/d ln V is −0.77 eV and dE/dP is 6.1 meV per GPa.", "The gap stays direct, so the least direct gap has nearly the same slope.", "A slope of under 1 eV in the volume is within the method's error, so even its sign is unsure."]}, "run_times": {"this_property": ["r²SCAN relaxation in a fixed cell, 5 runs (12 atoms, 200 k-points): from 10 s (1 step) to 17 s (3 steps) on 16 vCPUs (AMD EPYC), summing to 67 s.", "r²SCAN single point with band energies, 3 runs (12 atoms, 5×5×5 k-mesh): from 30 s (bands at 31 k-points) to 33 s (bands at 37 k-points) on 4 vCPUs (AMD EPYC), summing to 93 s.", "Together these used 24 vCPU-minutes."]}}